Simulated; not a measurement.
{"formula": "TlAsBr4", "space_group": "C2/c", "property": "Bader charges", "method": {"name": "r²SCAN+rVV10, with Bader's analysis of the density", "program": "our DFT code", "known_error": "In our tests on over 100 crystals, our DFT code's and VASP's mean charges of an element differed by 0.01 e in the median, and by about 0.3 e at most, in perchlorates, where our DFT code's match a calculation with all the electrons."}, "notes": ["Sites are numbered by element in the order of the structure's list, and are given only where an element's atoms differ by 0.05 e or more.", "A Bader charge is not an oxidation state: in a salt it's usually smaller, and in an alloy it also counts how the atoms share the space.", "Our own script averages the atoms' charges, and gives any maximum of the density on a bond between two like atoms of a non-metal or metalloid to those atoms.", "The values leave out spin–orbit coupling.", "The remaining notes are on the crystal's structure and ground state.", "Without spin–orbit coupling, the gap in r²SCAN+rVV10 of a halide of Tl or Pb is typically about 10% too narrow.", "With spin–orbit coupling a gap in r²SCAN+rVV10 is usually too narrow, so it needn't be nearer the real one than the gap without."], "caution": "The crystal's structure or ground state is in some doubt; see the notes after the results.", "values": {"mean_charges_e": {"Tl": 0.71, "As": 1.06, "Br": -0.44}, "charges_of_unlike_sites_e": {"Br1": -0.39, "Br2": -0.5}, "mean_basin_volumes_Å3": {"Tl": 31.7, "As": 17.4, "Br": 36.1}}, "structure": {"cell": {"a": 9.245, "b": 14.707, "c": 6.739, "beta": 121.92}, "sites": [["Tl", "4e", 0, 0.1077, 0.25], ["As", "4e", 0, 0.5856, 0.25], ["Br", "8f", 0.1491, 0.3001, 0.6695], ["Br", "8f", 0.235, 0.4409, 0.2005]], "relaxed_in": "r²SCAN+rVV10", "starting_structure": "a calculated one from the Alexandria database"}, "ground_state": {"method": "r²SCAN+rVV10", "program": "our DFT code", "energy_above_hull_meV_per_atom": 34, "magnetic_order": "none"}, "notes_on_the_results": {"notes": ["The remaining notes are on the crystal's structure and ground state.", "The crystal's strongest bonds, judged by their lengths, formed layers before its relaxation, and now form a three-dimensional network."]}, "run_times": {"this_property": ["Our DFT code, r²SCAN+rVV10 single point with Bader charges (12 atoms, 105 k-points): 20 s on 16 vCPUs (Intel Xeon)."]}}